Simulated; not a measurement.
{"formula": "SrY3Mg4", "space_group": "P4/mmm", "property": "orbital make-up of the electronic states", "method": {"name": "r²SCAN, with Löwdin's projections of the states", "program": "our DFT code", "known_error": "In our tests on 61 crystals, our DFT code and VASP agreed within 0.05 eV on a centre and 1 point on a share nine times in ten, but another choice of orbitals often changes a share by 10 to 60% of itself, and typically moves a centre by 0.1 eV, or by 0.3 for an early metal's d and 0.7 for a metal's p."}, "notes": ["Our DFT code projects the states on free atoms' orbitals, made orthogonal by Löwdin's method, and our own script averages over energy, so counts and shares are approximate.", "A shell's centre is the mean energy of the middle 80% of its filled states, over all its element's atoms, and its marks are the means around their 10% and 90% points. Its count includes its share of the bonds, so a formally empty shell has one too.", "Energies are from the Fermi level, and states are counted down to −17 eV. A shell may have gaps between its marks, so its centre is a mean and needn't be a level. Weight in a distant band can pull a mark far out, and the centre too.", "Densities of states are of both spins, and are converged to about 5%, except beside narrow peaks and in dips. Those at the Fermi level are averaged over about 0.1 eV, so beside a steep edge they take in its tail.", "The rest of the states lies in shells that aren't named, such as most elements' outer s, or in no orbital, as between the atoms. Most metals' empty p shells aren't projected on, so their neighbours' counts and shares take in part of that weight.", "The empty d shell of Sr is projected on for the shares, and not for the counts.", "The d shells of Sr and Y are wide enough to take in part of the neighbours' states, so their weight in the filled states and at the Fermi level can be too high."], "caution": "The crystal's structure or ground state is in some doubt; see the notes after the results.", "values": {"filled_shells": {"Y 4d": {"electrons_per_atom": 2.5, "centre_eV": -1.04, "lower_mark_eV": -2.6, "upper_mark_eV": -0.2}}, "states_at_the_fermi_level_per_eV_per_atom": 0.88, "mean_states_per_eV_per_atom_in_ranges_from_the_fermi_level": {"−1.5 to 0 eV": 0.79, "−0.3 to 0 eV": 0.92, "0 to 0.3 eV": 0.84, "0 to 1.5 eV": 0.82}, "shares_at_the_fermi_level_percent": {"Y 4d": 55, "Sr 4d": 13, "the rest": 32}, "states_at_the_fermi_level_per_eV_per_atom_of_its_element": {"Sr 4d": 0.91, "Y 4d": 1.3}}, "structure": {"cell": {"a": 5.509, "c": 7.81}, "sites": [["Sr", "1a", 0, 0, 0], ["Y", "1b", 0, 0, 0.5], ["Y", "1c", 0.5, 0.5, 0], ["Y", "1d", 0.5, 0.5, 0.5], ["Mg", "4i", 0, 0.5, 0.2649]], "relaxed_in": "r²SCAN", "starting_structure": "a calculated one from the Alexandria database"}, "ground_state": {"method": "r²SCAN", "program": "our DFT code", "energy_above_hull_meV_per_atom": 48, "magnetic_order": "ferromagnetic", "kind_of_order_is_decided_in_this_method": false}, "notes_on_the_results": {"notes": ["Within 1.5 eV of the Fermi level the density of states, per eV and atom and averaged over about 0.1 eV, is highest (1.20) at +1.40 eV. Within 1.5 eV of the Fermi level it is lowest (0.39) at the lower end of that range.", "The remaining notes are on the crystal's structure and ground state.", "The magnetic order is undecided, since a rougher run with opposed spins, which are slight within the atomic spheres, ended near or below parallel spins and wasn't followed up. DFT often gives a metal weak moments that the real one lacks, so this one's may not be real."]}, "run_times": {"this_property": ["Our DFT code, r²SCAN single point with density of states, 4 runs (8 atoms, 1,296-point k-mesh for the density of states, spin-polarised): from 34 s (245 k-points) to 57 s (700 k-points) on 16 vCPUs (AMD EPYC), summing to 3.1 min.", "Of these, the runs added for the analysis of the shells (methods run: r²SCAN) used 26 vCPU-minutes.", "Of these, the runs added for the analysis of the Fermi level (methods run: r²SCAN) used 23 vCPU-minutes.", "A calculation may also rest on runs that weren't added for it."]}}